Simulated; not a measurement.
{"series": "Loss of iBu from MMe2(iBu) as a radical, in the gas", "what_changes": "the central atom, M", "about": "These values are gathered from the members' own records, and the series may have further members that aren't given here. A pair of members is compared in the methods that have both. The methods disagree on it if two put it in opposite orders, each by more than any stated margin, and it's otherwise too close to tell if one is within that margin. Signs are counted likewise. A percentage is null where the mean size is within the margin. Agreement between methods doesn't show that they're right.", "quantities": [{"quantity": "the reaction's enthalpy at 298 K, in kJ/mol", "methods_and_checks": ["Single points, in Gaussian bases, on PBE0-D3(BJ) structures, with shared vibrational and spin–orbit terms. CCSD(T) is in a triple-zeta basis, with MP2's correction to quadruple zeta. A member may never have been made. The check that follows covers only the members that are marked as within it. On 36 measured main-group bond enthalpies (nearly all to H, halogens or alkyls, and none of them to Ga or In), ωB97M-V is off by a mean of 10 kJ/mol (3.1%), and passes the marks that were set beforehand."], "members": [{"member": "BMe2(iBu)", "ωB97M-V": 427.7, "PBE0-D3(BJ)": 405.8, "r²SCAN-D4": 385.3, "ωB97M(2)": 426.9, "CCSD(T)": 420.1}, {"member": "AlMe2(iBu)", "ωB97M-V": 338.8, "PBE0-D3(BJ)": 312.0, "r²SCAN-D4": 299.8, "ωB97M(2)": 335.0, "CCSD(T)": 329.2}, {"member": "GaMe2(iBu)", "ωB97M-V": 302.6, "PBE0-D3(BJ)": 290.1, "r²SCAN-D4": 276.2, "ωB97M(2)": 308.5, "CCSD(T)": 308.5}, {"member": "InMe2(iBu)", "ωB97M-V": 256.5, "PBE0-D3(BJ)": 241.1, "r²SCAN-D4": 224.0, "ωB97M(2)": 258.7, "CCSD(T)": 256.7}, {"member": "PMe2(iBu)", "note": "It's within the check.", "ωB97M-V": 304.1, "PBE0-D3(BJ)": 289.0, "r²SCAN-D4": 269.8, "ωB97M(2)": 307.6, "CCSD(T)": 299.7}, {"member": "AsMe2(iBu)", "note": "It's within the check.", "ωB97M-V": 261.7, "PBE0-D3(BJ)": 255.2, "r²SCAN-D4": 238.5, "ωB97M(2)": 272.2, "CCSD(T)": 266.7}, {"member": "SbMe2(iBu)", "note": "It's within the check.", "ωB97M-V": 238.1, "PBE0-D3(BJ)": 231.3, "r²SCAN-D4": 215.1, "ωB97M(2)": 246.7, "CCSD(T)": 242.5}, {"member": "BiMe2(iBu)", "ωB97M-V": 203.5, "PBE0-D3(BJ)": 199.4, "r²SCAN-D4": 183.6, "ωB97M(2)": 211.9, "CCSD(T)": 210.0}], "agreement": {"margin": 4.0, "all methods": {"on_each_member's_sign": {"agree": 8, "disagree": 0}, "on_each_pair's_order": {"agree": 27, "disagree": 0, "too_close_to_tell": 1}}, "PBE0-D3(BJ) against ωB97M-V": {"on_each_member's_sign": {"agree": 8, "disagree": 0}, "on_each_pair's_order": {"agree": 27, "disagree": 0, "too_close_to_tell": 1}, "mean_difference": -13.6, "mean_absolute_difference_as_percent_of_the_mean_size": 4.7, "mean_absolute_difference_in_changes_between_members_as_percent_of_their_mean_size": 11.7}, "r²SCAN-D4 against ωB97M-V": {"on_each_member's_sign": {"agree": 8, "disagree": 0}, "on_each_pair's_order": {"agree": 27, "disagree": 0, "too_close_to_tell": 1}, "mean_difference": -30.1, "mean_absolute_difference_as_percent_of_the_mean_size": 10.3, "mean_absolute_difference_in_changes_between_members_as_percent_of_their_mean_size": 12.3}, "ωB97M(2) against ωB97M-V": {"on_each_member's_sign": {"agree": 8, "disagree": 0}, "on_each_pair's_order": {"agree": 27, "disagree": 0, "too_close_to_tell": 1}, "mean_difference": 4.31, "mean_absolute_difference_as_percent_of_the_mean_size": 1.9, "mean_absolute_difference_in_changes_between_members_as_percent_of_their_mean_size": 7.4}, "CCSD(T) against ωB97M-V": {"on_each_member's_sign": {"agree": 8, "disagree": 0}, "on_each_pair's_order": {"agree": 27, "disagree": 0, "too_close_to_tell": 1}, "mean_difference": 0.05, "mean_absolute_difference_as_percent_of_the_mean_size": 1.9, "mean_absolute_difference_in_changes_between_members_as_percent_of_their_mean_size": 9.4}}}, {"quantity": "the length of the bond that breaks, in Å", "methods_and_checks": ["Relaxed in PBE0-D3(BJ), in the DFT code. On 33 measured gas-phase bond lengths, PBE0-D3(BJ) is off by a mean of 0.009 Å (0.5%), and passes the marks that were set beforehand."], "members": [{"member": "BMe2(iBu)", "PBE0-D3(BJ)": 1.571}, {"member": "AlMe2(iBu)", "PBE0-D3(BJ)": 1.966}, {"member": "GaMe2(iBu)", "PBE0-D3(BJ)": 1.972}, {"member": "InMe2(iBu)", "PBE0-D3(BJ)": 2.18}, {"member": "PMe2(iBu)", "PBE0-D3(BJ)": 1.849}, {"member": "AsMe2(iBu)", "PBE0-D3(BJ)": 1.974}, {"member": "SbMe2(iBu)", "PBE0-D3(BJ)": 2.169}, {"member": "BiMe2(iBu)", "PBE0-D3(BJ)": 2.273}]}]}